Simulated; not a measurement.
{"material": "Pd(111) on Sr-ended SrHfO₃(010) (orthorhombic perovskite structure)", "family": "metal films on oxides and halides", "design": {"metal": "Pd(111)", "substrate": "SrHfO3(010):Sr"}, "interface": "Pd(111) on Sr-ended SrHfO₃(010) (orthorhombic perovskite structure)", "metal_structure": "fcc", "model": "A clean film on a clean face, at 0 K. It is strained to a common cell with at least six of its atoms to a layer, and never to a smaller one or a multiple of that, even where the two lattices match, so it usually meets the face at many different sites. The work of adhesion is the work to part them, or twice the metal's surface energy if that is less. The contact angle follows from it by the Young–Dupré equation.", "method": "r²SCAN+rVV10 with PAW at 450 eV, in the DFT code. The learned potential PET-MAD searched for the face's reconstruction and the film's placing, and DFT relaxed the lowest that it found, with the ceramic's lower half held and the film's outer layers rigid. There is no dipole correction. Each material's crystal and surface energy, and an insulator's band edges, were calculated once beforehand, and aren't among this design's timed runs.", "check_against_measurements": {"summary": "The work of adhesion was compared with published wetting, mostly read at second hand (Harding 1970, Ogino 1973, Li 1992, Gladkikh 2015, and others). Nearly all is of liquid drops, whose works were divided by 0.78, the median ratio of the liquids' measured tensions to the calculated surface energies. On 46 pairs, changes were 0.73 J/m² off, against 0.84 for predicting none, but changes of substrate alone were no better than predicting none, and Fe, Co and Ni on silica came out about 1 J/m² too low. So the least change is supported only for a change of metal. A single contact angle, fitted to all pairs, does better, at 0.60. Pairs that reacted in the laboratory were left out, though some are allowed here, such as Ti on MgO. The angle was not scored, and the height and the barrier are unchecked. Three pairs that were found later, on Y₂O₃ and BaTiO₃, were missed by 0.4 to 0.6 J/m², and leave those figures nearly as they are. Only 16 of the listed crystals were compared, so the rest are unchecked, as are films of Sb, Bi and compounds.", "properties": {"work of adhesion": {"bar": "missed, with an error in a change of 0.73 J/m² where at most 0.45 was allowed, and 73% of signs right where 80% were needed", "least_change_taken_as_resolved": "0.8 J/m²"}}, "failed": {"a work of adhesion's change between two substrates": "an error in a change of 0.68 J/m², against a bar of 0.45 and 0.60 for predicting no change"}}, "warnings": ["This face's ending names its highest atoms, or an ionic crystal's highest cation, which needn't make up its whole outer plane."], "work_of_adhesion_J_per_m2": 1.16, "work_to_part_J_per_m2": 1.16, "work_to_part_before_sides_relax_J_per_m2": 1.42, "work_to_part_by_PET_MAD_J_per_m2": 0.84, "given_back_as_sides_relax_J_per_m2": {"film": 0.18, "ceramic": 0.08}, "contact_angle_degrees": 113, "metal_surface_energy_J_per_m2": 1.89, "ceramic_surface_energy_mean_of_both_faces_J_per_m2": 1.52, "first_layer_above_highest_ceramic_atom_angstrom": 2.35, "first_layer_to_nearest_ceramic_atom": {"Pd–Sr": {"least_angstrom": 2.81, "mean_angstrom": 3.08, "film_atoms": 15, "film_atoms_near_the_least": 12, "near_means_within_angstrom": 0.35}, "Pd–O": {"least_angstrom": 2.22, "mean_angstrom": 2.91, "film_atoms": 15, "film_atoms_near_the_least": 6, "near_means_within_angstrom": 0.35}, "Pd–Hf": {"least_angstrom": 4.17, "mean_angstrom": 4.71, "film_atoms": 15, "film_atoms_near_the_least": 6, "near_means_within_angstrom": 0.35}}, "in_the_top_angstrom_of_a_cell_of_the_bare_face": "2 O and 2 Sr", "area_angstrom2": 99.8, "film_principal_strains": [0.0269, -0.0122], "angle_as_laid_between_film_shortest_in_plane_bond_and_face_shortest_repeat_degrees": 15.9, "k_mesh": [3, 2, 1], "electron_barrier_with_HSE06_edges_eV": 3.14, "ceramic_HSE06_gap_on_its_mesh_eV": 5.88, "barrier_range_over_the_middle_atoms_eV": 0.68, "barrier_definition": "The bulk's HSE06 conduction edge, lined up on the electrostatic potential at the slab's middle atoms, less the slab's r²SCAN+rVV10 Fermi level. The range is the span of those atoms' line-ups. That span is between single sites of a thin, relaxed slab, and isn't the mean's error. In 173 test designs the innermost atoms alone moved the mean by at most about 0.25 eV.", "bulk_HSE06_and_r2SCAN_edges_seconds_on_16_CPUs": 79, "crystals": ["SrHfO₃ is indexed in Pnma, with a = 5.781 Å, b = 8.139 Å, c = 5.754 Å, as DFT relaxed it. It started from the Materials Project's entry mp-3378, which PET-MAD relaxed first."], "structure_relaxed_by_PET_MAD": {"cell_angstrom": [[5.754, 5.781, 0.0], [-11.507, 5.781, 0.0], [0.0, 0.0, 26.523]], "elements": ["Sr", "Sr", "Sr", "Sr", "Sr", "Sr", "O", "O", "O", "O", "O", "O", "O", "O", "O", "O", "O", "O", "Hf", "Hf", "Hf", "Hf", "Hf", "Hf", "O", "O", "O", "O", "O", "O", "Sr", "Sr", "Sr", "Sr", "Sr", "Sr", "O", "O", "O", "O", "O", "O", "O", "O", "O", "O", "O", "O", "Hf", "Hf", "Hf", "Hf", "Hf", "Hf", "O", "O", "O", "O", "O", "O", "Pd", "Pd", "Pd", "Pd", "Pd", "Pd", "Pd", "Pd", "Pd", "Pd", "Pd", "Pd", "Pd", "Pd", "Pd", "Pd", "Pd", "Pd", "Pd", "Pd", "Pd", "Pd", "Pd", "Pd", "Pd", "Pd", "Pd", "Pd", "Pd", "Pd", "Pd", "Pd", "Pd", "Pd", "Pd", "Pd", "Pd", "Pd", "Pd", "Pd", "Pd", "Pd", "Pd", "Pd", "Pd", "Pd", "Pd", "Pd", "Pd", "Pd", "Pd", "Pd", "Pd", "Pd", "Pd", "Pd", "Pd", "Pd", "Pd", "Pd"], "positions_angstrom": [[0.013, 5.856, 11.629], [-5.843, 5.913, 11.716], [-0.081, 0.122, 11.652], [-2.923, 2.985, 11.63], [-2.756, 8.692, 11.68], [2.954, 3.026, 11.691], [-0.416, 2.842, 11.823], [-0.204, 8.422, 11.82], [-5.94, 8.702, 11.859], [-2.476, 5.735, 11.826], [-8.433, 5.58, 11.861], [3.084, 5.931, 11.824], [1.644, 7.433, 9.875], [-4.116, 7.416, 10.012], [1.63, 1.639, 10.068], [-4.52, 4.536, 10.052], [-4.556, 10.347, 9.925], [1.277, 4.493, 10.012], [-2.877, 5.772, 9.828], [-8.664, 5.764, 9.841], [2.869, 5.795, 9.806], [-5.748, 2.875, 9.811], [-5.725, 8.678, 9.829], [-0.006, 2.884, 9.828], [-1.226, 1.237, 9.493], [-1.265, 7.043, 9.484], [-7.012, 7.036, 9.623], [-1.623, 4.149, 9.491], [-7.386, 4.14, 9.563], [4.116, 4.138, 9.592], [-2.844, 2.738, 7.725], [-2.844, 8.519, 7.725], [-8.598, 8.519, 7.725], [-0.032, 5.629, 7.725], [-5.786, 5.629, 7.725], [-5.786, 11.41, 7.725], [2.471, 5.868, 7.725], [-3.282, 5.868, 7.725], [-9.036, 5.868, 7.725], [-5.348, 2.977, 7.725], [-5.348, 8.758, 7.725], [0.405, 2.977, 7.725], [-1.515, 4.258, 6.043], [-7.269, 4.258, 6.043], [-7.269, 10.039, 6.043], [-1.362, 1.368, 6.042], [-1.362, 7.149, 6.042], [-7.115, 7.149, 6.042], [-5.697, 2.867, 5.801], [-5.697, 8.648, 5.801], [0.056, 2.867, 5.801], [-2.933, 5.758, 5.801], [-8.687, 5.758, 5.801], [2.821, 5.758, 5.801], [-4.426, 4.439, 5.5], [-4.426, 10.22, 5.5], [1.328, 4.439, 5.5], [1.549, 7.33, 5.503], [-4.205, 7.33, 5.503], [-9.958, 7.33, 5.503], [-2.635, 8.416, 14.485], [-0.682, 10.314, 14.407], [-3.301, 11.125, 13.96], [-6.025, 11.858, 14.471], [-8.681, 12.518, 14.021], [0.06, 7.712, 14.085], [1.235, 12.266, 14.39], [-1.44, 13.012, 14.414], [-4.095, 13.755, 14.377], [-6.683, 14.527, 13.989], [1.972, 9.572, 14.367], [-5.344, 9.124, 13.946], [-7.929, 9.92, 14.418], [-4.861, 16.459, 14.346], [3.808, 11.495, 14.012], [-1.424, 7.19, 16.504], [0.465, 9.139, 16.576], [-2.229, 9.956, 16.593], [-4.84, 10.634, 16.428], [-7.614, 11.498, 16.597], [-10.282, 12.296, 16.45], [2.399, 11.089, 16.562], [-0.3, 11.852, 16.61], [-3.019, 12.612, 16.56], [-5.69, 13.441, 16.583], [-8.317, 14.132, 16.41], [-4.174, 8.014, 16.589], [-1.057, 14.579, 16.573], [-3.775, 15.346, 16.601], [-6.494, 16.105, 16.443], [-0.337, 6.104, 18.777], [1.581, 8.031, 18.777], [-1.104, 8.801, 18.777], [-3.789, 9.572, 18.777], [-6.474, 10.343, 18.777], [-9.159, 11.114, 18.777], [3.499, 9.958, 18.777], [0.814, 10.728, 18.777], [-1.871, 11.499, 18.777], [-4.556, 12.27, 18.777], [-7.242, 13.041, 18.777], [2.732, 12.655, 18.777], [0.047, 13.426, 18.777], [-2.638, 14.197, 18.777], [-5.324, 14.968, 18.777], [-2.638, 8.416, 21.024], [-0.721, 10.343, 21.024], [-3.406, 11.114, 21.024], [-6.091, 11.885, 21.024], [-8.776, 12.655, 21.024], [0.046, 7.645, 21.024], [1.197, 12.27, 21.024], [-1.488, 13.041, 21.024], [-4.173, 13.812, 21.024], [-6.858, 14.582, 21.024], [1.964, 9.572, 21.024], [-5.324, 9.187, 21.024], [-8.009, 9.958, 21.024], [-4.94, 16.51, 21.024], [3.882, 11.499, 21.024]]}, "structure_relaxed_by_DFT": {"cell_angstrom": [[5.754, 5.781, 0.0], [-11.507, 5.781, 0.0], [0.0, 0.0, 26.523]], "elements": ["Sr", "Sr", "Sr", "Sr", "Sr", "Sr", "O", "O", "O", "O", "O", "O", "O", "O", "O", "O", "O", "O", "Hf", "Hf", "Hf", "Hf", "Hf", "Hf", "O", "O", "O", "O", "O", "O", "Sr", "Sr", "Sr", "Sr", "Sr", "Sr", "O", "O", "O", "O", "O", "O", "O", "O", "O", "O", "O", "O", "Hf", "Hf", "Hf", "Hf", "Hf", "Hf", "O", "O", "O", "O", "O", "O", "Pd", "Pd", "Pd", "Pd", "Pd", "Pd", "Pd", "Pd", "Pd", "Pd", "Pd", "Pd", "Pd", "Pd", "Pd", "Pd", "Pd", "Pd", "Pd", "Pd", "Pd", "Pd", "Pd", "Pd", "Pd", "Pd", "Pd", "Pd", "Pd", "Pd", "Pd", "Pd", "Pd", "Pd", "Pd", "Pd", "Pd", "Pd", "Pd", "Pd", "Pd", "Pd", "Pd", "Pd", "Pd", "Pd", "Pd", "Pd", "Pd", "Pd", "Pd", "Pd", "Pd", "Pd", "Pd", "Pd", "Pd", "Pd", "Pd", "Pd"], "positions_angstrom": [[0.001, 5.856, 11.596], [-5.835, 5.931, 11.666], [-0.071, 0.131, 11.618], [-2.91, 3.016, 11.604], [-2.762, 8.72, 11.639], [2.952, 3.036, 11.648], [-0.423, 2.837, 11.814], [-0.221, 8.418, 11.822], [-5.966, 8.691, 11.854], [-2.467, 5.721, 11.816], [-8.399, 5.581, 11.851], [3.103, 5.93, 11.831], [1.634, 7.422, 9.896], [-4.133, 7.402, 10.026], [1.617, 1.626, 10.077], [-4.508, 4.525, 10.062], [-4.53, 10.327, 9.948], [1.296, 4.483, 10.02], [-2.877, 5.777, 9.81], [-8.66, 5.771, 9.817], [2.871, 5.804, 9.789], [-5.742, 2.878, 9.795], [-5.724, 8.684, 9.807], [-0.003, 2.887, 9.809], [-1.233, 1.244, 9.496], [-1.273, 7.055, 9.494], [-7.026, 7.055, 9.614], [-1.614, 4.156, 9.498], [-7.371, 4.151, 9.565], [4.131, 4.156, 9.594], [-2.844, 2.738, 7.725], [-2.844, 8.519, 7.725], [-8.598, 8.519, 7.725], [-0.032, 5.629, 7.725], [-5.786, 5.629, 7.725], [-5.786, 11.41, 7.725], [2.471, 5.868, 7.725], [-3.282, 5.868, 7.725], [-9.036, 5.868, 7.725], [-5.348, 2.977, 7.725], [-5.348, 8.758, 7.725], [0.405, 2.977, 7.725], [-1.515, 4.258, 6.043], [-7.269, 4.258, 6.043], [-7.269, 10.039, 6.043], [-1.362, 1.368, 6.042], [-1.362, 7.149, 6.042], [-7.115, 7.149, 6.042], [-5.697, 2.867, 5.801], [-5.697, 8.648, 5.801], [0.056, 2.867, 5.801], [-2.933, 5.758, 5.801], [-8.687, 5.758, 5.801], [2.821, 5.758, 5.801], [-4.426, 4.439, 5.5], [-4.426, 10.22, 5.5], [1.328, 4.439, 5.5], [1.549, 7.33, 5.503], [-4.205, 7.33, 5.503], [-9.958, 7.33, 5.503], [-2.602, 8.379, 14.425], [-0.671, 10.301, 14.332], [-3.306, 11.093, 13.957], [-6.022, 11.835, 14.424], [-8.674, 12.485, 13.941], [0.082, 7.698, 14.028], [1.251, 12.241, 14.328], [-1.44, 13.004, 14.325], [-4.092, 13.74, 14.316], [-6.692, 14.498, 13.996], [1.99, 9.553, 14.32], [-5.313, 9.113, 13.938], [-7.927, 9.898, 14.362], [-4.874, 16.447, 14.295], [3.848, 11.472, 14.033], [-1.418, 7.183, 16.439], [0.457, 9.141, 16.504], [-2.24, 9.966, 16.507], [-4.849, 10.64, 16.37], [-7.636, 11.502, 16.522], [-10.283, 12.298, 16.371], [2.392, 11.087, 16.501], [-0.306, 11.854, 16.524], [-3.01, 12.609, 16.487], [-5.7, 13.447, 16.511], [-8.322, 14.122, 16.329], [-4.186, 8.023, 16.503], [-1.056, 14.568, 16.5], [-3.774, 15.34, 16.523], [-6.495, 16.1, 16.384], [-0.345, 6.108, 18.688], [1.573, 8.035, 18.688], [-1.112, 8.806, 18.688], [-3.797, 9.576, 18.688], [-6.482, 10.347, 18.688], [-9.167, 11.118, 18.688], [3.491, 9.962, 18.688], [0.806, 10.733, 18.688], [-1.879, 11.504, 18.688], [-4.564, 12.274, 18.688], [-7.249, 13.045, 18.688], [2.724, 12.66, 18.688], [0.039, 13.43, 18.688], [-2.646, 14.201, 18.688], [-5.332, 14.972, 18.688], [-2.646, 8.42, 20.935], [-0.728, 10.347, 20.935], [-3.414, 11.118, 20.935], [-6.099, 11.889, 20.935], [-8.784, 12.66, 20.935], [0.039, 7.65, 20.935], [1.189, 12.274, 20.935], [-1.496, 13.045, 20.935], [-4.181, 13.816, 20.935], [-6.866, 14.587, 20.935], [1.956, 9.576, 20.935], [-5.332, 9.191, 20.935], [-8.017, 9.962, 20.935], [-4.948, 16.514, 20.935], [3.874, 11.504, 20.935]]}, "run_times": ["search of a film's placings with PET-MAD (120 atoms): 150 s on 16 vCPUs (AMD EPYC).", "r²SCAN+rVV10 relaxation of a slab, 5 runs (60 to 120 atoms): 36 to 315 s each on 16 vCPUs (AMD EPYC, Intel Xeon).", "r²SCAN+rVV10 levels of a slab (120 atoms): 108 s on 16 vCPUs (AMD EPYC)."]}